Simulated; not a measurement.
{"formula": "SrCr2F6", "space_group": "C2/m", "property": "phonon spectrum", "method": {"name": "harmonic phonons by finite displacements in r²SCAN+U", "program": "The DFT code for the forces and phonopy 4.13 for the interpolation, with our own scripts for the force constants and sums", "known_error": "In our tests of r²SCAN on magnetic insulators, mostly with a U, the highest optical frequency at Γ, without any longitudinal shift, was typically 1% from the measured one and at worst 35% (17 crystals), and the entropy, which lacks the spins' part, up to 22% too low (4)."}, "notes": ["The force constants are from frozen waves at 6 distinct wavevectors, on a superlattice that is at least 10 Å across.", "The LO–TO splitting is from Born charges and ε∞ found by perturbation theory with PBEsol+U, on the crystal as relaxed in PBEsol+U, with a U of 2.8 eV on Cr, so the longitudinal modes and the highest frequency are less sure than the rest.", "The optical frequencies at Γ are without the shift of the longitudinal modes.", "The sums over the modes are given whether or not the crystal survives to each temperature, and leave out anharmonicity, thermal expansion and the spins' part.", "An instability between the calculated wavevectors could be missed, as could a weak one to a uniform strain.", "The Debye temperature is that of a Debye spectrum with the same mean frequency, and can lie far from the usual one, which rests on the sound waves.", "The dispersion's lines are in the reciprocal axes of the conventional cell, and run from Γ up to the wave that doubles the primitive cell. A point with * is interpolated, which is least sure for the lowest branches, and can make a real mode imaginary. At ζ = 0 the longitudinal modes have their shift for that direction.", "Wavevectors q are in the reciprocal axes of the conventional cell. After ≡ comes the shortest equivalent one.", "The remaining notes are on the crystal's structure and ground state.", "In our tests on five chlorides and bromides, the gap in r²SCAN with a U was up to 1.5 eV too narrow. We have tested no fluoride, whose gap may be several eV too narrow.", "r²SCAN+U can choose the wrong magnetic order, or give one to a crystal that really has none."], "caution": "Some of these results are doubtful; see the notes after them.", "structure": {"cell": {"a": 5.936, "b": 9.096, "c": 5.14, "beta": 94.42}, "sites": [["Sr", "2a", 0, 0, 0], ["Cr", "4h", 0, 0.3325, 0.5], ["F", "4i", 0.3561, 0, 0.2876], ["F", "8j", 0.1556, 0.1824, 0.7218]], "relaxed_in": "r²SCAN+U (U = 1 eV on Cr)", "starting_structure": "a calculated one from the Alexandria database"}, "values": {"has_imaginary_modes": null, "highest_frequency_cm-1": 558, "optical_frequencies_at_gamma_cm-1": [78, 82, 126, 131, 141, 158, 158, 175, 181, 192, 200, 224, 225, 244, 246, 264, 331, 361, 411, 437, 452, 458, 461, 487], "highest_longitudinal_frequency_at_gamma_cm-1": 558, "frequencies_at_zone_boundary_cm-1": {"q = (1, 0, 0) ≡ (0, 1, 0)": [14, 45, 69, 74, 101, 106, 128, 133, 144, 177, 178, 181, 197, 200, 218, 226, 231, 267, 268, 326, 364, 428, 442, 453, 466, 476, 543], "q = (1, 0, 1/2) ≡ (0, 1, 1/2)": [15, 70, 74, 92, 95, 97, 110, 123, 136, 172, 177, 181, 192, 194, 214, 241, 248, 254, 268, 334, 416, 421, 443, 444, 459, 473, 498], "q = (1/2, 1/2, 1/2)": [31, 55, 68, 78, 83, 118, 119, 129, 147, 154, 164, 195, 211, 214, 222, 231, 237, 263, 279, 340, 360, 427, 427, 461, 475, 479, 491], "q = (0, 0, 1/2)": [39, 79, 79, 88, 91, 106, 132, 140, 164, 164, 175, 179, 199, 204, 213, 231, 239, 264, 268, 325, 363, 410, 438, 446, 464, 486, 530], "q = (1/2, 1/2, 0)": [46, 58, 85, 95, 98, 106, 110, 140, 149, 164, 174, 182, 188, 206, 221, 236, 245, 256, 284, 329, 374, 424, 427, 453, 468, 497, 507]}, "dispersion_cm-1": {"(ζ, 0, 0)": {"ζ = 0": [0, 0, 0, 82, 85, 126, 131, 141, 158, 161, 175, 181, 192, 220, 224, 244, 246, 264, 287, 331, 370, 411, 437, 452, 458, 487, 507], "ζ = 1/2*": [31, 51, 61, 92, 96, 112, 117, 141, 163, 166, 174, 178, 193, 201, 228, 232, 251, 255, 285, 325, 375, 423, 427, 454, 462, 495, 509], "ζ = 1": [14, 45, 69, 74, 101, 106, 128, 133, 144, 177, 178, 181, 197, 200, 218, 226, 231, 267, 268, 326, 364, 428, 442, 453, 466, 476, 543]}, "(0, ζ, 0)": {"ζ = 0": [0, 0, 0, 78, 82, 131, 141, 147, 158, 158, 175, 181, 193, 200, 224, 225, 246, 254, 264, 331, 361, 423, 437, 452, 461, 487, 558], "ζ = 1/2*": [31, 41, 78, 92, 103, 106, 109, 137, 140, 174, 176, 176, 197, 206, 217, 217, 245, 260, 270, 329, 361, 427, 445, 448, 471, 473, 551], "ζ = 1": [14, 45, 69, 74, 101, 106, 128, 133, 144, 177, 178, 181, 197, 200, 218, 226, 231, 267, 268, 326, 364, 428, 442, 453, 466, 476, 543]}, "(0, 0, ζ)": {"ζ = 0": [0, 0, 0, 82, 97, 126, 136, 141, 158, 158, 175, 181, 192, 205, 224, 244, 246, 260, 264, 331, 362, 411, 437, 452, 458, 487, 531], "ζ = 1/4*": [45, 46, 58, 64, 114, 121, 128, 139, 156, 161, 176, 177, 196, 208, 219, 240, 241, 261, 267, 328, 363, 411, 437, 449, 462, 486, 531], "ζ = 1/2": [39, 79, 79, 88, 91, 106, 132, 140, 164, 164, 175, 179, 199, 204, 213, 231, 239, 264, 268, 325, 363, 410, 438, 446, 464, 486, 530]}}, "density_of_states": {"bin_width_cm-1": 40, "percent_of_modes": [2, 11, 11, 11, 13, 13, 9, 1, 4, 4, 7, 9, 5, 1]}, "mean_frequency_cm-1": 240, "mean_frequency_by_element_cm-1": {"Sr": 134, "Cr": 236, "F": 259}, "debye_temperature_of_the_mean_frequency_K": 461, "widest_gap_cm-1": 19, "branch_groups": [{"branches": 20, "range_cm-1": [0, 341], "kinetic_energy_percent": {"F": 63, "Cr": 22, "Sr": 15}}, {"branches": 7, "range_cm-1": [360, 558], "kinetic_energy_percent": {"F": 77, "Cr": 23}}], "zero_point_energy_meV_per_atom": 44.6, "vibrational_free_energy_meV_per_atom": {"50 K": 44, "100 K": 41, "200 K": 25, "298 K": 1, "600 K": -116, "1000 K": -328}, "vibrational_entropy_J_per_K_mol_atoms": {"50 K": 3.2, "100 K": 9.2, "200 K": 20.1, "298 K": 28.3, "600 K": 44.5, "1000 K": 56.9}, "isochoric_heat_capacity_J_per_K_mol_atoms": {"50 K": 5.6, "100 K": 12.1, "200 K": 19.0, "298 K": 21.8, "600 K": 24.1, "1000 K": 24.6}, "isochoric_specific_heat_at_298_K_J_per_g_K": 0.641, "mean_on_site_force_constant_N_per_m": {"Sr": 119, "Cr": 243, "F": 97}, "rms_displacement_along_one_axis_at_298_K_Å": null, "rms_displacement_along_one_axis_at_0_K_Å": null, "rms_displacement_by_axis_at_298_K_Å": null}, "ground_state": {"method": "r²SCAN+U", "program": "dft", "energy_above_hull_meV_per_atom": 71, "magnetic_order": "antiferromagnetic"}, "notes_on_the_results": {"notes": ["The mode of 14 cm⁻¹ at the zone-boundary point q = (1, 0, 0) ≡ (0, 1, 0) is within the calculation's noise of zero, and so might be imaginary.", "The zone's boundary is listed only where a wave doubles the cell. The softest mode there has 81% of its kinetic energy on F and 19% on Cr. F moves furthest.", "A mode at Γ or on the zone's boundary is too soft, beside the calculation's noise, to be sure of its frequency or that it's real, so the displacements are unsettled and may be far off, and the sums at 50 to 200 K are less sure than the rest.", "The forces are those of its calculated antiferromagnetic order at 0 K.", "The remaining notes are on the crystal's structure and ground state.", "The lowest calculated mixture of competing phases rests on the fitted energy of Cr, with which that metal's compounds are usually off by 0.1 eV for each of its atoms, and seldom by over 0.3. Alloys and other metal-rich compounds of Cr are left out in r²SCAN+U, and one of them might lower the mixture."]}, "run_times": {"this_property": ["r²SCAN+U single point, 74 runs (spin-polarised): from 12 s (18 atoms, 96 k-points) to 90 s (36 atoms, 48 k-points) on 16 vCPUs, summing to 42 min.", "PBEsol+U single point, 4 runs (18 atoms, spin-polarised): from 5 s (24 k-points, light settings) to 14 s (36 k-points) on 4 vCPUs (Intel Xeon), summing to 35 s.", "PBEsol+U single point (18 atoms, 144 k-points, spin-polarised): 11 s on 16 vCPUs (AMD EPYC).", "PBEsol+U search for the lowest filling of the orbitals, 2 runs (18 atoms, 12 k-points, spin-polarised, light settings): 4 to 15 s each on 4 vCPUs (Intel Xeon).", "PBEsol+U relaxation (18 atoms, 36 k-points, spin-polarised, 6 steps): 9 s on 16 vCPUs (AMD EPYC).", "PBEsol+U single point with band energies, 2 runs (18 atoms, 144 k-points, spin-polarised): 21 s (bands at 99 k-points) and 37 s (bands at 45 k-points) on 16 vCPUs.", "PBEsol+U DFPT permittivity and Born charges with their ground state (18 atoms, 60 k-points, further k-points of its own for the field's response, spin-polarised): 42 s on 16 vCPUs (Intel Xeon).", "phonopy, phonon spectrum and thermal properties from given force constants (9 atoms): 4 s on 4 vCPUs (AMD EPYC).", "phonopy, phonon density of states from given force constants (9 atoms): 3 s on 4 vCPUs (AMD EPYC).", "phonopy, phonon dispersion from given force constants (9 atoms): 2 s on 4 vCPUs (AMD EPYC).", "Together these used 12 vCPU-hours."]}}